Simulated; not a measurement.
{"formula": "Sr8Ag2Au", "space_group": "C2/m", "property": "orbital make-up of the electronic states", "method": {"name": "r²SCAN, with Löwdin's projections of the states", "program": "our DFT code", "known_error": "In our tests on 61 crystals, our DFT code and VASP agreed within 0.05 eV on a centre and 1 point on a share nine times in ten, but another choice of orbitals often changes a share by 10 to 60% of itself, and typically moves a centre by 0.1 eV, or by 0.3 for an early metal's d and 0.7 for a metal's p."}, "notes": ["Our DFT code projects the states on free atoms' orbitals, made orthogonal by Löwdin's method, and our own script averages over energy, so counts and shares are approximate.", "A shell's centre is the mean energy of the middle 80% of its filled states, over all its element's atoms, and its marks are the means around their 10% and 90% points. Its count includes its share of the bonds, so a formally empty shell has one too.", "Energies are from the Fermi level, and states are counted down to −12 eV. A shell may have gaps between its marks, so its centre is a mean and needn't be a level. Weight in a distant band can pull a mark far out, and the centre too.", "Densities of states are of both spins, and are converged to about 5%, except beside narrow peaks and in dips. Those at the Fermi level are averaged over about 0.1 eV, so beside a steep edge they take in its tail.", "The rest of the states lies in shells that aren't named, such as most elements' outer s, or in no orbital, as between the atoms. Most metals' empty p shells aren't projected on, so their neighbours' counts and shares take in part of that weight.", "The empty d shell of Sr is projected on for the shares, and not for the counts.", "The d shell of Sr is wide enough to take in part of the neighbours' states, so its weight at the Fermi level can be too high.", "These states are calculated without spin–orbit coupling, which would split Au 5d."], "structure": {"cell": {"a": 13.777, "b": 9.902, "c": 7.569, "beta": 107.9}, "sites": [["Sr", "4i", 0.1327, 0, 0.7417], ["Sr", "4i", 0.4205, 0, 0.2239], ["Sr", "8j", 0.1471, 0.2073, 0.2472], ["Ag", "4i", 0.3162, 0, 0.5538], ["Au", "2a", 0, 0, 0]], "relaxed_in": "r²SCAN", "starting_structure": "a calculated one from the Alexandria database"}, "values": {"filled_shells": {"Ag 4d": {"electrons_per_atom": 9.9, "centre_eV": -5.1, "lower_mark_eV": -5.2, "upper_mark_eV": -5.0}, "Au 5d": {"electrons_per_atom": 9.9, "centre_eV": -5.08, "lower_mark_eV": -5.2, "upper_mark_eV": -5.0}}, "states_at_the_fermi_level_per_eV_per_atom": 0.89, "mean_states_per_eV_per_atom_in_ranges_from_the_fermi_level": {"−1.5 to 0 eV": 0.59, "−0.3 to 0 eV": 0.74, "0 to 0.3 eV": 1.03, "0 to 1.5 eV": 1.22}, "shares_at_the_fermi_level_percent": {"Sr 4d": 69, "Ag 4d": 1, "the rest": 30}, "states_at_the_fermi_level_per_eV_per_atom_of_its_element": {"Sr 4d": 0.84, "Ag 4d": 0.025, "Au 5d": 0.024}}, "ground_state": {"method": "r²SCAN", "program": "our DFT code", "energy_above_hull_meV_per_atom": 37, "magnetic_order": "none"}, "notes_on_the_results": {"notes": ["Within 1.5 eV of the Fermi level the density of states, per eV and atom and averaged over about 0.1 eV, is highest (1.41) at +1.20 eV. Within 1.5 eV of the Fermi level it is lowest (0.43) at −1.10 eV."]}, "run_times": {"this_property": ["Our DFT code, r²SCAN single point with density of states, 2 runs (11 atoms, 5×5×5 k-mesh, 9×9×9 k-mesh for the density of states): 61 to 73 s each on 16 vCPUs (AMD EPYC).", "Of these, the runs added for the analysis of the shells (methods run: r²SCAN) used 16 vCPU-minutes.", "Of these, the runs added for the analysis of the Fermi level (methods run: r²SCAN) used 19 vCPU-minutes.", "A calculation may also rest on runs that weren't added for it."]}}